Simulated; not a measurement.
{"material": "amorphous Si₄O₅N₂", "defect": "Br in place of O", "method": "These results are calculated by density functional theory, in the hybrid HSE06 unless a key names another functional. The film is modelled by 6 periodic cells, with no surface, which were chosen from 32 for a low energy, a wide gap and few dangling bonds. First learned NEP potentials quenched them from the melt at about 4 K/ps and a chosen density, with springs against gas molecules, and the learned PET-MAD-S 1.6 annealed those. r²SCAN then aged each by keeping whichever of over 100 local disturbances lowered it, and r²SCAN+rVV10 relaxed it to zero stress. Plain r²SCAN then relaxed its atoms once more. Each site is a random O atom of a cell. The film only relaxes about the defect, and isn't melted or annealed with it, so an impurity that was there during growth may be bonded otherwise. Our plane-wave PAW DFT code relaxed each charge at fixed volume and spin, first in r²SCAN (500 eV) from distorted starts and from the neighbouring charges' structures, and then in HSE06 (450 eV) from the best of those, at the k-point (¼, ¼, ¼), with Γ too for the band edges. Spin–orbit coupling and zero-point motion are left out. Charged cells have Kumagai and Oba's correction, and vertical levels that of Gake et al., both in our own code, with the film's dielectric constants from perturbation theory in r²SCAN, at Γ in one to three of its cells.", "known_error": "In our tests, mostly on vacancies, H and main-group guests in oxides and nitrides, a site's thermodynamic level in HSE06 moved by 0.05 eV in VASP at the same structures (root mean square), by 0.2 in a cell four times as large, and by 0.2 with 60% more starts, which moved a mean of six sites by 0.1. Most hardly moved, and a few by 1 eV or more. Those starts moved HSE06's vertical levels by 0.4 eV, and formation energies in both HSE06 and r²SCAN by 0.2, apart from two sites in Si₃N₄. Where we compared them, HSE06's gaps of such cells lay from about 1.5 eV under measured ones (SiO₂ and AlN) to about 1 over (Nb₂O₅), so whether a level near an edge is in a real film's gap isn't settled.", "check_against_measurements": "We found no measured level of an identified defect in an amorphous nitride. In HSE06, eleven vertical levels in amorphous oxides were 0.9 eV from measured absorption, photoemission and detrapping energies (root mean square), which misses our bar of 0.6, though an absorption also has the attraction that these leave out. The error in a change was 1.2 eV, against 2.1 for predicting none. HSE06's thermodynamic levels in two silicate glasses failed against redox potentials in melts: under 80% of pairs were in order, and changes were worse than predicting none. A melt compensates each charge and these cells don't, and the errors follow the defect's charge, by about 1 eV for each unit.", "warnings": ["Some of these results are doubtful; see the notes after them."], "definitions": "A level is the Fermi level at which two relaxed charges are equal in energy, whatever barrier lies between them. A vertical level keeps the atoms of its first charge, and has no attraction between electron and hole. Each method's edges are its own highest filled and lowest empty levels of the same cell with nothing added. They can be tail states, and they and the film's own traps can lie on the miscoordinated atoms that a fast quench leaves. U is the level at which a charge gains an electron less that at which it loses one. It is given only at sites where every carrier is on or beside the defect, so its mean needn't be the difference of the mean levels. A carrier counts as spread if under about half of it lies in a sphere of 15 atoms' volume. So small a cell can't hold a shallow, hydrogen-like state. A state with no unpaired electron is spin-restricted. Each method has its own state of each charge, which is the lowest that it found, except that one with a spread carrier has to be 0.7 eV lower to count, and one with a carrier trapped elsewhere 0.5 eV. Charges that weren't tried can be lower, as the film itself can trap further carriers. A bond is any contact within 0.45 Å of the covalent radii's sum that no third atom bridges at over 80°. Formation energies have the Fermi level at the method's own valence edge, and exchange atoms with solid Br₂ and O₂ molecules. They leave out what the glass itself gained, where undoing the defect shows a gain.", "charges_tried": ["+1", "0", "−1"], "sites": 6, "levels": [{"charges": "+1/0", "above_valence_edge_in_hse06_ev": {"mean": 2.83, "standard_deviation": 0.7, "sites": 6}, "below_conduction_edge_in_hse06_ev": {"mean": 2.62, "standard_deviation": 0.63, "sites": 6}, "above_valence_edge_by_site_in_hse06_ev": [2.44, 2.32, 2.52, 3.39, 2.33, 4.01], "above_valence_edge_where_all_carriers_are_on_or_beside_the_defect_in_hse06_ev": {"mean": 2.99, "standard_deviation": 0.89, "sites": 3}, "above_valence_edge_in_r2scan_ev": {"mean": 2.04, "standard_deviation": 0.71, "sites": 6}, "notes_on_hse06": ["At 3 of the 6 sites a carrier lies mainly on the film's atoms beyond the defect's first neighbours at charge 0, in a trap that the film has anyway or that the defect made.", "At 1 of the 6 sites the spin changes on the atoms beside the Br, and hardly on the Br itself."]}, {"charges": "0/−1", "above_valence_edge_in_hse06_ev": {"mean": 2.24, "standard_deviation": 0.65, "sites": 6}, "below_conduction_edge_in_hse06_ev": {"mean": 3.22, "standard_deviation": 0.56, "sites": 6}, "above_valence_edge_by_site_in_hse06_ev": [3.13, 1.31, 1.76, 2.14, 2.71, 2.37], "above_valence_edge_where_all_carriers_are_on_or_beside_the_defect_in_hse06_ev": {"mean": 2.42, "standard_deviation": 0.69, "sites": 3}, "above_valence_edge_in_r2scan_ev": {"mean": 1.55, "standard_deviation": 0.66, "sites": 6}, "notes_on_hse06": ["At 2 of the 6 sites a carrier lies mainly on the film's atoms beyond the defect's first neighbours at charge 0 and −1, in a trap that the film has anyway or that the defect made.", "At 1 of the 6 sites the spin changes on the atoms beside the Br, and hardly on the Br itself.", "At 1 of the 6 sites a carrier lies mainly on the film's atoms beyond the defect's first neighbours at charge 0, in a trap that the film has anyway or that the defect made."]}, {"charges": "+1/−1", "above_valence_edge_in_hse06_ev": {"mean": 2.54, "standard_deviation": 0.49, "sites": 6}, "below_conduction_edge_in_hse06_ev": {"mean": 2.92, "standard_deviation": 0.38, "sites": 6}, "above_valence_edge_by_site_in_hse06_ev": [2.79, 1.82, 2.14, 2.76, 2.52, 3.19], "above_valence_edge_where_all_carriers_are_on_or_beside_the_defect_in_hse06_ev": {"mean": 2.48, "standard_deviation": 0.62, "sites": 4}, "above_valence_edge_in_r2scan_ev": {"mean": 1.8, "standard_deviation": 0.45, "sites": 6}, "notes_on_hse06": ["At 2 of the 6 sites a carrier lies mainly on the film's atoms beyond the defect's first neighbours at charge −1, in a trap that the film has anyway or that the defect made."]}], "vertical_levels": [{"from_charge": "+1", "to_charge": "0", "above_valence_edge_in_hse06_ev": {"mean": 4.86, "sites": 1}, "below_conduction_edge_in_hse06_ev": {"mean": 0.2, "sites": 1}, "above_valence_edge_by_site_in_hse06_ev": [null, null, 4.86, null, null, null], "notes_on_hse06": ["At 5 of the 6 sites there is no value, as a carrier lay away from the defect, the orbital nearest the gap wasn't the defect's, the changed state wasn't found on it, or a calculation failed. The mean leaves such sites out."]}, {"from_charge": "0", "to_charge": "+1", "above_valence_edge_in_hse06_ev": {"mean": 0.75, "standard_deviation": 0.9, "sites": 3}, "below_conduction_edge_in_hse06_ev": {"mean": 4.82, "standard_deviation": 0.71, "sites": 3}, "above_valence_edge_by_site_in_hse06_ev": [0.66, null, -0.1, null, null, 1.69], "notes_on_hse06": ["At 3 of the 6 sites there is no value, as a carrier lay away from the defect, the orbital nearest the gap wasn't the defect's, the changed state wasn't found on it, or a calculation failed. The mean leaves such sites out.", "At 1 of the 6 sites it lies within the valence band."]}, {"from_charge": "0", "to_charge": "−1", "above_valence_edge_in_hse06_ev": {"mean": 4.79, "standard_deviation": 1.2, "sites": 3}, "below_conduction_edge_in_hse06_ev": {"mean": 0.78, "standard_deviation": 0.87, "sites": 3}, "above_valence_edge_by_site_in_hse06_ev": [5.04, null, 3.48, null, null, 5.84], "notes_on_hse06": ["At 3 of the 6 sites there is no value, as a carrier lay away from the defect, the orbital nearest the gap wasn't the defect's, the changed state wasn't found on it, or a calculation failed. The mean leaves such sites out.", "At 1 of the 6 sites it lies within the conduction band."]}, {"from_charge": "−1", "to_charge": "0", "above_valence_edge_in_hse06_ev": {"mean": 0.85, "standard_deviation": 0.53, "sites": 2}, "below_conduction_edge_in_hse06_ev": {"mean": 4.53, "standard_deviation": 0.08, "sites": 2}, "above_valence_edge_by_site_in_hse06_ev": [null, null, 0.48, null, null, 1.23], "notes_on_hse06": ["At 4 of the 6 sites there is no value, as a carrier lay away from the defect, the orbital nearest the gap wasn't the defect's, the changed state wasn't found on it, or a calculation failed. The mean leaves such sites out."]}], "u_by_charge_in_hse06_ev": {"0": {"mean": -0.57, "standard_deviation": 1.18, "sites": 3}}, "states_in_hse06": [{"charge": "+1", "sites_where_it_is_the_lowest_of_the_charges_tried_somewhere_in_the_gap": 6, "sites_by_unpaired_electrons": {"0": 6}, "bonds_of_the_added_Br": {"Si": {"mean_number": 2.0, "mean_length_angstrom": 2.3}}, "formation_energy_in_r2scan_ev": {"mean": 4.1, "standard_deviation": 0.59, "sites": 6}}, {"charge": "0", "sites_by_where_its_carriers_lie": {"on or beside the defect": 3, "some trapped elsewhere in the film": 3}, "sites_where_it_is_the_lowest_of_the_charges_tried_somewhere_in_the_gap": 2, "sites_by_unpaired_electrons": {"1": 6}, "sites_by_element_with_most_spin": {"Si": 4, "N": 1, "Br": 1}, "the_guests_spin_and_bonds_are_of": "the 3 of these sites with no carrier elsewhere", "spin_on_the_added_Br_where_the_state_has_unpaired_electrons": {"mean": 0.18, "standard_deviation": 0.09, "sites": 3}, "bonds_of_the_added_Br": {"Si": {"mean_number": 1.7, "mean_length_angstrom": 2.45}}, "formation_energy_in_r2scan_ev": {"mean": 6.14, "standard_deviation": 0.49, "sites": 6}}, {"charge": "−1", "sites_by_where_its_carriers_lie": {"on or beside the defect": 4, "some trapped elsewhere in the film": 2}, "sites_where_it_is_the_lowest_of_the_charges_tried_somewhere_in_the_gap": 6, "sites_by_unpaired_electrons": {"0": 6}, "the_guests_spin_and_bonds_are_of": "the 4 of these sites with no carrier elsewhere", "bonds_of_the_added_Br": {"Si": {"mean_number": 1.0, "mean_length_angstrom": 2.5}}, "formation_energy_in_r2scan_ev": {"mean": 7.69, "standard_deviation": 0.51, "sites": 6}}], "film": {"cells": 6, "atoms_in_a_cell": {"N": 20, "O": 50, "Si": 40}, "atoms_of_all_its_cells_by_number_of_bonds_in_r2scan": {"N": {"2": 3, "3": 117}, "O": {"2": 298, "3": 2}, "Si": {"3": 1, "4": 239}}, "density_in_r2scan_rvv10_g_per_cm3": 2.5, "static_dielectric_constant_in_r2scan": 4.69, "electronic_dielectric_constant_in_r2scan": 2.55, "gap_in_hse06_ev": 5.45, "gap_in_r2scan_ev": 4.48, "cells_found_to_trap_one_hole_stably_with_nothing_added_in_hse06": "6 of 6", "level_of_that_hole_above_valence_edge_in_hse06_ev": {"mean": 0.21, "standard_deviation": 0.18, "sites": 6}, "cells_found_to_trap_one_electron_stably_with_nothing_added_in_hse06": "6 of 6", "level_of_that_electron_above_valence_edge_in_hse06_ev": {"mean": 4.62, "standard_deviation": 0.86, "sites": 6}}, "notes_on_the_results": {"warnings": ["HSE06 often shares a hole between two O in silica, as at five of our six sites of Al there, where spin resonance finds it on one."]}, "run_times": ["a batch of r²SCAN relaxations in our DFT code, 90 runs (110 atoms): 12 to 780 s each on 16 vCPUs (AMD EPYC).", "a batch of r²SCAN single points in our DFT code, 6 runs (110 atoms): 8 to 16 s each on 16 vCPUs (AMD EPYC).", "a batch of HSE06 relaxations in our DFT code, 31 runs (2 to 110 atoms): 22 to 1,013 s each on 16 vCPUs (AMD EPYC).", "a batch of HSE06 single points in our DFT code, 11 runs (110 atoms): 26 to 589 s each on 16 vCPUs (AMD EPYC)."]}